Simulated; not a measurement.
{"formula": "Nb3Al2N", "space_group": "P4_132", "property": "phonon spectrum", "method": {"name": "harmonic phonons by finite displacements in r²SCAN", "program": "The DFT code for the forces and phonopy 4.13 for the interpolation, with our own scripts for the force constants and sums", "known_error": "In our tests on crystals that r²SCAN makes metals without moments, the entropy at 298 K was typically 2% from the measured one and at worst 13% too low (13 crystals), the highest optical frequency at Γ, without any longitudinal shift, typically 4% and at worst 14% (14), and the zone's boundary wasn't tested."}, "notes": ["The force constants are from frozen waves at 4 distinct wavevectors, on a superlattice that is at least 14 Å across.", "The electrons are smeared by 0.15 eV, which weakens any anomaly that comes from the Fermi surface.", "The sums over the modes are given whether or not the crystal survives to each temperature, and leave out anharmonicity, thermal expansion and the electrons' part.", "The k-points can move a metal's low modes far: in our tests a denser mesh raised one by half in one metal, and made a large imaginary one real in another.", "An instability that the Fermi surface causes between the calculated wavevectors could be missed, as could a weak one to a uniform strain.", "The Debye temperature is that of a Debye spectrum with the same mean frequency, and can lie far from the usual one, which rests on the sound waves.", "The dispersion's lines are in the reciprocal axes of the conventional cell, and run from Γ up to the wave that doubles the primitive cell. A point with * is interpolated, which is least sure for the lowest branches, and can make a real mode imaginary."], "structure": {"cell": {"a": 7.036}, "sites": [["Nb", "12d", 0.125, 0.2051, 0.4551], ["Al", "8c", 0.0716, 0.0716, 0.0716], ["N", "4a", 0.375, 0.375, 0.375]], "relaxed_in": "r²SCAN", "starting_structure": "a calculated one from the Materials Project"}, "values": {"has_imaginary_modes": false, "highest_frequency_cm-1": 610, "optical_frequencies_at_gamma_cm-1": [128, 128, 128, 145, 145, 145, 150, 170, 170, 170, 173, 173, 175, 175, 184, 184, 190, 190, 190, 200, 200, 200, 204, 215, 215, 215, 223, 223, 223, 223, 223, 225, 230, 230, 230, 251, 251, 251, 276, 276, 276, 297, 300, 300, 300, 321, 325, 325, 325, 353, 353, 353, 389, 389, 389, 396, 396, 480, 480, 480, 517, 517, 517, 523, 523, 562, 605, 605, 605], "frequencies_at_zone_boundary_cm-1": {"X": [99, 99, 101, 101, 131, 131, 131, 131, 150, 150, 160, 160, 177, 177, 178, 178, 184, 184, 190, 190, 191, 191, 194, 194, 201, 201, 217, 217, 218, 218, 222, 222, 222, 222, 229, 229, 230, 230, 245, 245, 262, 262, 288, 288, 295, 295, 300, 300, 317, 317, 332, 332, 346, 346, 378, 378, 392, 392, 393, 393, 489, 489, 496, 496, 512, 512, 525, 525, 581, 581, 609, 609], "M": [111, 111, 116, 116, 132, 132, 133, 133, 146, 146, 162, 162, 167, 167, 172, 172, 172, 172, 196, 196, 198, 198, 199, 199, 209, 209, 213, 213, 216, 216, 219, 219, 226, 226, 231, 231, 232, 232, 243, 243, 264, 264, 274, 274, 298, 298, 302, 302, 315, 315, 325, 325, 356, 356, 378, 378, 387, 387, 392, 392, 487, 487, 499, 499, 507, 507, 522, 522, 588, 588, 605, 605], "R": [120, 120, 120, 120, 134, 134, 134, 134, 148, 148, 148, 148, 155, 155, 155, 155, 190, 190, 190, 190, 206, 206, 206, 206, 211, 211, 211, 211, 221, 221, 221, 221, 229, 229, 229, 229, 250, 250, 250, 250, 255, 255, 255, 255, 301, 301, 301, 301, 316, 316, 316, 316, 369, 369, 369, 369, 387, 387, 387, 387, 500, 500, 500, 500, 507, 507, 507, 507, 596, 596, 596, 596]}, "dispersion_cm-1": {"(ζ, 0, 0)": {"ζ = 0": [0, 0, 0, 128, 128, 128, 145, 145, 145, 150, 170, 170, 170, 173, 173, 175, 175, 184, 184, 190, 190, 190, 200, 200, 200, 204, 215, 215, 215, 223, 223, 223, 223, 223, 225, 230, 230, 230, 251, 251, 251, 276, 276, 276, 297, 300, 300, 300, 321, 325, 325, 325, 353, 353, 353, 389, 389, 389, 396, 396, 480, 480, 480, 517, 517, 517, 523, 523, 562, 605, 605, 605], "ζ = 1/4*": [52, 53, 83, 127, 129, 133, 134, 144, 146, 150, 151, 164, 172, 174, 175, 177, 179, 187, 189, 189, 193, 194, 196, 201, 201, 210, 212, 217, 218, 219, 219, 222, 222, 224, 225, 227, 231, 235, 241, 256, 260, 260, 280, 288, 295, 298, 299, 301, 318, 319, 329, 336, 339, 351, 367, 386, 390, 391, 395, 395, 484, 484, 486, 510, 512, 519, 522, 525, 568, 595, 607, 610], "ζ = 1/2": [99, 99, 101, 101, 131, 131, 131, 131, 150, 150, 160, 160, 177, 177, 178, 178, 184, 184, 190, 190, 191, 191, 194, 194, 201, 201, 217, 217, 218, 218, 222, 222, 222, 222, 229, 229, 230, 230, 245, 245, 262, 262, 288, 288, 295, 295, 300, 300, 317, 317, 332, 332, 346, 346, 378, 378, 392, 392, 393, 393, 489, 489, 496, 496, 512, 512, 525, 525, 581, 581, 609, 609]}, "(ζ, ζ, 0)": {"ζ = 0": [0, 0, 0, 128, 128, 128, 145, 145, 145, 150, 170, 170, 170, 173, 173, 175, 175, 184, 184, 190, 190, 190, 200, 200, 200, 204, 215, 215, 215, 223, 223, 223, 223, 223, 225, 230, 230, 230, 251, 251, 251, 276, 276, 276, 297, 300, 300, 300, 321, 325, 325, 325, 353, 353, 353, 389, 389, 389, 396, 396, 480, 480, 480, 517, 517, 517, 523, 523, 562, 605, 605, 605], "ζ = 1/4*": [64, 73, 117, 122, 130, 135, 136, 141, 147, 149, 155, 157, 159, 170, 177, 178, 179, 186, 188, 189, 192, 195, 199, 201, 207, 208, 214, 215, 217, 218, 221, 221, 222, 225, 227, 227, 233, 235, 238, 252, 261, 263, 276, 289, 293, 298, 300, 302, 317, 317, 327, 333, 343, 354, 371, 385, 388, 390, 394, 394, 483, 489, 490, 505, 510, 518, 521, 524, 573, 593, 605, 610], "ζ = 1/2": [111, 111, 116, 116, 132, 132, 133, 133, 146, 146, 162, 162, 167, 167, 172, 172, 172, 172, 196, 196, 198, 198, 199, 199, 209, 209, 213, 213, 216, 216, 219, 219, 226, 226, 231, 231, 232, 232, 243, 243, 264, 264, 274, 274, 298, 298, 302, 302, 315, 315, 325, 325, 356, 356, 378, 378, 387, 387, 392, 392, 487, 487, 499, 499, 507, 507, 522, 522, 588, 588, 605, 605]}, "(ζ, ζ, ζ)": {"ζ = 0": [0, 0, 0, 128, 128, 128, 145, 145, 145, 150, 170, 170, 170, 173, 173, 175, 175, 184, 184, 190, 190, 190, 200, 200, 200, 204, 215, 215, 215, 223, 223, 223, 223, 223, 225, 230, 230, 230, 251, 251, 251, 276, 276, 276, 297, 300, 300, 300, 321, 325, 325, 325, 353, 353, 353, 389, 389, 389, 396, 396, 480, 480, 480, 517, 517, 517, 523, 523, 562, 605, 605, 605], "ζ = 1/4*": [79, 82, 120, 130, 131, 133, 138, 145, 147, 153, 153, 155, 158, 165, 167, 173, 178, 182, 186, 191, 194, 198, 200, 205, 208, 211, 211, 216, 217, 220, 222, 222, 223, 226, 227, 228, 231, 237, 240, 251, 258, 266, 272, 283, 296, 299, 301, 302, 316, 316, 326, 329, 348, 357, 372, 384, 388, 389, 392, 393, 485, 489, 495, 500, 512, 515, 520, 520, 578, 593, 603, 609], "ζ = 1/2": [120, 120, 120, 120, 134, 134, 134, 134, 148, 148, 148, 148, 155, 155, 155, 155, 190, 190, 190, 190, 206, 206, 206, 206, 211, 211, 211, 211, 221, 221, 221, 221, 229, 229, 229, 229, 250, 250, 250, 250, 255, 255, 255, 255, 301, 301, 301, 301, 316, 316, 316, 316, 369, 369, 369, 369, 387, 387, 387, 387, 500, 500, 500, 500, 507, 507, 507, 507, 596, 596, 596, 596]}}, "density_of_states": {"bin_width_cm-1": 40, "percent_of_modes": [0, 1, 4, 12, 15, 22, 7, 9, 5, 8, 0, 0, 9, 2, 3, 3]}, "mean_frequency_cm-1": 283, "mean_frequency_by_element_cm-1": {"Nb": 194, "Al": 302, "N": 512}, "debye_temperature_of_the_mean_frequency_K": 542, "widest_gap_cm-1": 84, "branch_groups": [{"branches": 48, "range_cm-1": [0, 303], "kinetic_energy_percent": {"Nb": 73, "Al": 26}}, {"branches": 12, "range_cm-1": [314, 396], "kinetic_energy_percent": {"Al": 95}}, {"branches": 8, "range_cm-1": [480, 525], "kinetic_energy_percent": {"N": 91}}, {"branches": 4, "range_cm-1": [562, 610], "kinetic_energy_percent": {"N": 96}}], "zero_point_energy_meV_per_atom": 52.6, "vibrational_free_energy_meV_per_atom": {"50 K": 52, "100 K": 51, "200 K": 41, "298 K": 22, "600 K": -74, "1000 K": -259}, "vibrational_entropy_J_per_K_mol_atoms": {"50 K": 0.8, "100 K": 4.8, "200 K": 14.4, "298 K": 22.2, "600 K": 38.0, "1000 K": 50.4}, "isochoric_heat_capacity_J_per_K_mol_atoms": {"50 K": 2.6, "100 K": 9.6, "200 K": 17.8, "298 K": 21.0, "600 K": 23.8, "1000 K": 24.5}, "isochoric_specific_heat_at_298_K_J_per_g_K": 0.364, "mean_on_site_force_constant_N_per_m": {"Nb": 230, "Al": 153, "N": 225}, "rms_displacement_along_one_axis_at_298_K_Å": {"Nb": 0.056, "Al": 0.067, "N": 0.065}, "rms_displacement_along_one_axis_at_0_K_Å": {"Nb": 0.032, "Al": 0.047, "N": 0.051}}, "ground_state": {"method": "r²SCAN", "program": "dft", "energy_above_hull_meV_per_atom": 0, "magnetic_order": "none"}, "notes_on_the_results": {"notes": ["The zone's boundary is listed only where a wave doubles the cell. The softest mode there has 82% of its kinetic energy on Nb and 14% on Al, and moves the atoms mostly across the wavevector."]}, "run_times": {"this_property": ["r²SCAN single point (24 atoms, 256 k-points): 18 s on 4 vCPUs (AMD EPYC).", "r²SCAN single point, 30 runs: from 45 s (24 atoms, 256 k-points) to 3.9 min (48 atoms, 128 k-points) on 16 vCPUs (AMD EPYC), summing to 65 min.", "phonopy, phonon spectrum and thermal properties from given force constants (24 atoms): 1 s on 4 vCPUs (AMD EPYC).", "phonopy, phonon density of states from given force constants (24 atoms): 1 s on 4 vCPUs (AMD EPYC).", "phonopy, phonon dispersion from given force constants (24 atoms): 1 s on 4 vCPUs (AMD EPYC).", "Together these used 17 vCPU-hours."]}}